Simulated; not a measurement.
{"material": "amorphous SiO₂/largely crystalline HfO₂ with an oxide layer of 75% Sn and 25% Ge", "family": "dipole layers between amorphous silica and largely crystalline hafnia", "design": {"dopant": "Sn", "codopant": "Ge", "share": 25}, "added_cations_1e14_per_cm2": {"Ge": 1.81, "Sn": 5.44}, "method": "Learned potentials made this structure. NEP89 quenched the two films, and PET-MAD relaxed them, and then, with every mass set to 25 u, melted the middle of the stack at 5000 K, held it at 3200 K for 4.5 ps, cooled it to 1400 K in 9 ps and then to 100 K, and relaxed it. r²SCAN at 500 eV (PAW, Γ point, dipole correction) then relaxed it for up to 12 steps, towards 0.12 eV/Å. Atoms tagged 0 stayed where the potentials put them, and those tagged 2 moved as one body. The undoped stacks' and crystalline oxides' values were calculated beforehand in the DFT code, with the same PAW files. A threshold shift is the vacuum step of a blank, which is the same stack with a layer of HfO₂, less this stack's.", "check_against_measurements": "This method missed its check: for six elements, differences between mean shifts were 0.32 V off, where 0.25 was allowed and predicting no change gives 0.44. That supports a large change's direction, and not its size. The other quantities are unchecked. No measured shift was compared for Ge. No measured shift was compared for Sn.", "limits": "There is no silicon channel, gate metal or fixed charge, and the layer was put at the interface by hand. The potentials have no explicit long-range electrostatics. PET-MAD's energies favour large dipoles more than r²SCAN's do, so it probably exaggerates differences between layers. The slab's free faces can set its gap. The melt's height is fixed by an assumed volume for each oxide, which the added thickness mostly repeats.", "note": "This is one small glass. Its step scatters from glass to glass by 0.6 to 1.2 V, depending on the layer, so only the mean of many is a prediction. A state's shares are as the DFT code divides it among the atoms, and another division would give other shares.", "zero_of_the_shifts": "The blank only adds HfO₂ to HfO₂, which should shift nothing, yet its vacuum step lies 0.26 ± 0.05 V from that of the stack with no layer, for an unknown cause. So the zero of these shifts is unsure by about that much, and those from the blank were mostly more negative than the measured ones.", "threshold_shift_of_all_cells_V": {"mean": 0.03, "standard_error": 0.074, "cells": 123, "mean_from_the_stack_with_no_layer": 0.295}, "r2SCAN": {"vacuum_step_hafnia_less_silica_eV": -1.098, "slab_gap_eV": 2.616, "highest_filled_state_shares": {"Si": 0.0, "O": 0.95, "Hf": 0.05, "Ge": 0.0, "Sn": 0.0}, "lowest_empty_state_shares": {"Si": 0.02, "O": 0.58, "Hf": 0.04, "Ge": 0.01, "Sn": 0.34}, "threshold_shift_V": -0.306, "largest_force_left_eV_per_angstrom": 0.094, "dopants": {"Ge": {"effective_coordination_number": 4.31, "oxygen_bond_angstrom": 1.798, "share_of_its_oxygens_on_Si": 0.0, "share_of_its_oxygens_on_Hf": 0.89}, "Sn": {"effective_coordination_number": 4.87, "oxygen_bond_angstrom": 2.033, "share_of_its_oxygens_on_Si": 0.33, "share_of_its_oxygens_on_Hf": 0.48}}, "Si_O_Si_bridges": 43, "oxygens_on_one_Si": 10, "O_O_bonds": 0}, "structure_from_the_learned_potentials": {"cell_angstrom": [10.5, 10.5, 29.0], "elements": "Si O Si O O Si Si O Si O O O O Si O Si O O O O Si O Si O O Si Si Si O O O O Si O O Si O O O Si O O O Si O Si O O O O O O O Si Si O O O O O O O Si Si Si O Si O O Si O O O Hf O O O Hf Hf O Hf O O O O O O O O O O Hf O O O Hf O O O Hf O O O O O Hf O O O Hf O Hf O Hf Hf O Hf O O O O O Hf Hf O Hf Hf O O O Hf O Hf Hf O O Hf O O O Hf O Hf Hf O O Ge O Ge O O O O Sn O O O Sn Sn O Sn Sn Sn O O O O O", "tags": "000011000110111111111010000111101010110101001101010011001110000000001100122111212212122122211111112122112221221221221211122211112212211221222111111111111111111111111111", "positions_angstrom": [[4.75, 7.036, 8.558], [2.42, 5.132, 5.812], [0.911, 1.338, 6.077], [9.968, 1.146, 5.308], [8.842, 8.617, 11.26], [7.228, 5.564, 9.176], [4.015, 5.354, 6.189], [6.361, 6.863, 8.768], [9.177, 10.267, 5.741], [10.0, 7.458, 9.326], [6.419, 2.454, 11.542], [8.077, 5.046, 7.91], [10.072, 6.047, 11.609], [4.998, 1.636, 11.281], [6.58, 4.16, 9.652], [0.568, 6.04, 16.596], [3.447, 4.393, 9.905], [2.056, 7.899, 11.722], [4.781, 1.063, 9.741], [1.614, 9.088, 9.529], [1.989, 4.763, 9.277], [4.184, 5.686, 7.798], [1.746, 9.402, 11.148], [8.884, 2.545, 8.022], [4.571, 6.675, 5.401], [6.017, 2.934, 6.164], [1.333, 4.062, 6.405], [7.398, 2.911, 10.318], [1.364, 7.356, 16.244], [4.5, 7.855, 12.639], [5.399, 0.452, 12.355], [9.097, 10.41, 7.381], [10.149, 4.4, 11.361], [2.568, 8.235, 5.42], [3.883, 2.737, 11.764], [8.727, 3.839, 7.049], [0.401, 10.047, 11.763], [7.222, 1.513, 9.448], [7.56, 3.459, 5.96], [9.243, 7.144, 10.704], [10.188, 4.301, 6.412], [8.822, 3.541, 10.816], [1.618, 2.688, 5.571], [0.97, 7.788, 8.773], [1.78, 6.368, 8.965], [9.347, 10.22, 11.272], [4.386, 8.223, 7.497], [0.088, 3.729, 12.769], [6.209, 0.022, 7.416], [9.606, 0.547, 9.815], [0.701, 8.116, 7.239], [10.209, 9.089, 5.22], [0.807, 4.215, 10.252], [4.034, 4.363, 11.435], [6.171, 10.5, 5.786], [0.667, 1.459, 7.676], [7.971, 6.219, 10.427], [5.503, 4.828, 11.968], [4.124, 7.227, 10.063], [5.818, 1.536, 5.325], [7.659, 10.104, 5.211], [1.819, 3.884, 7.927], [4.148, 8.184, 5.875], [5.887, 1.155, 8.526], [1.2, 8.951, 5.934], [4.926, 4.071, 5.772], [9.696, 1.158, 8.267], [5.078, 9.391, 5.285], [7.485, 9.51, 18.218], [3.489, 7.117, 11.6], [1.77, 10.483, 5.946], [5.759, 2.565, 7.735], [4.248, 5.766, 19.328], [4.317, 2.425, 23.365], [0.317, 9.428, 21.777], [6.848, 5.932, 18.149], [3.116, 5.586, 12.047], [5.79, 9.522, 19.516], [6.983, 7.674, 22.262], [1.564, 0.69, 20.105], [4.32, 5.923, 23.364], [3.174, 0.675, 23.787], [2.707, 9.54, 14.765], [5.616, 7.673, 23.735], [9.739, 9.021, 17.145], [0.319, 5.927, 21.776], [5.567, 9.427, 21.778], [8.204, 5.49, 13.575], [0.364, 4.174, 23.732], [8.093, 2.424, 21.973], [8.095, 5.925, 21.972], [4.204, 9.843, 16.486], [6.551, 7.587, 20.029], [4.282, 4.517, 16.993], [5.455, 2.596, 14.288], [3.061, 4.319, 18.661], [7.158, 4.684, 15.872], [6.663, 0.69, 20.209], [8.423, 4.175, 23.784], [0.165, 5.905, 19.622], [5.564, 2.426, 21.778], [3.175, 7.676, 23.786], [2.269, 9.642, 17.404], [1.411, 5.349, 17.797], [0.314, 2.424, 21.774], [9.569, 2.424, 23.361], [3.173, 4.175, 23.789], [7.89, 2.884, 13.683], [5.615, 4.174, 23.734], [9.571, 9.424, 23.365], [7.11, 2.579, 17.948], [9.568, 5.924, 23.362], [0.367, 0.676, 23.734], [8.237, 4.105, 17.527], [1.732, 4.175, 22.261], [2.845, 9.426, 21.974], [5.925, 2.413, 19.53], [5.567, 5.924, 21.777], [9.206, 7.213, 19.706], [1.46, 7.546, 20.002], [1.582, 4.223, 20.152], [8.425, 0.677, 23.789], [4.319, 9.425, 23.363], [6.982, 0.675, 22.263], [9.602, 4.115, 19.211], [2.092, 9.354, 19.374], [8.287, 7.683, 18.064], [7.918, 0.58, 15.441], [2.842, 2.426, 21.976], [2.846, 5.924, 21.975], [8.758, 0.291, 17.171], [5.615, 0.676, 23.736], [1.732, 0.674, 22.26], [5.649, 6.121, 16.369], [6.631, 4.287, 20.136], [8.094, 9.425, 21.981], [1.734, 7.675, 22.26], [4.078, 2.76, 19.233], [8.425, 7.672, 23.788], [0.366, 7.676, 23.733], [6.981, 4.175, 22.26], [7.483, 7.364, 15.986], [0.927, 9.204, 15.708], [0.368, 2.391, 19.595], [9.575, 1.322, 18.643], [3.926, 8.941, 19.58], [1.655, 1.964, 16.372], [9.63, 6.152, 17.419], [5.892, 5.916, 19.818], [2.984, 10.314, 11.662], [4.875, 5.204, 14.668], [9.545, 3.279, 16.257], [5.333, 10.194, 14.744], [6.958, 0.978, 13.768], [1.935, 3.378, 15.292], [10.048, 8.528, 14.373], [5.131, 0.193, 18.001], [6.437, 4.339, 13.677], [4.047, 9.671, 13.252], [1.607, 2.653, 17.99], [3.973, 3.35, 15.382], [9.512, 3.858, 14.379], [8.892, 7.023, 14.653], [3.383, 1.471, 16.156], [10.417, 5.607, 15.109], [4.817, 7.91, 16.646], [0.426, 0.758, 16.037], [8.357, 0.445, 12.32]]}, "structure_after_r2SCAN": {"cell_angstrom": [10.5, 10.5, 29.0], "elements": "Si O Si O O Si Si O Si O O O O Si O Si O O O O Si O Si O O Si Si Si O O O O Si O O Si O O O Si O O O Si O Si O O O O O O O Si Si O O O O O O O Si Si Si O Si O O Si O O O Hf O O O Hf Hf O Hf O O O O O O O O O O Hf O O O Hf O O O Hf O O O O O Hf O O O Hf O Hf O Hf Hf O Hf O O O O O Hf Hf O Hf Hf O O O Hf O Hf Hf O O Hf O O O Hf O Hf Hf O O Ge O Ge O O O O Sn O O O Sn Sn O Sn Sn Sn O O O O O", "tags": "000011000110111111111010000111101010110101001101010011001110000000001100122111212212122122211111112122112221221221221211122211112212211221222111111111111111111111111111", "positions_angstrom": [[4.75, 7.036, 8.558], [2.42, 5.132, 5.812], [0.911, 1.338, 6.077], [9.968, 1.146, 5.308], [8.842, 8.594, 11.227], [7.217, 5.555, 9.167], [4.015, 5.354, 6.189], [6.361, 6.863, 8.768], [9.177, 10.267, 5.741], [10.005, 7.419, 9.312], [6.389, 2.436, 11.512], [8.077, 5.046, 7.91], [10.062, 6.026, 11.606], [4.961, 1.625, 11.254], [6.561, 4.153, 9.633], [0.515, 5.954, 16.404], [3.437, 4.384, 9.886], [2.065, 7.903, 11.719], [4.76, 1.062, 9.716], [1.598, 9.09, 9.526], [1.988, 4.777, 9.258], [4.184, 5.686, 7.798], [1.736, 9.398, 11.139], [8.884, 2.545, 8.022], [4.571, 6.675, 5.401], [6.017, 2.934, 6.164], [1.333, 4.062, 6.405], [7.378, 2.904, 10.293], [1.292, 7.292, 16.1], [4.522, 7.835, 12.602], [5.372, 0.419, 12.299], [9.097, 10.41, 7.381], [10.133, 4.382, 11.307], [2.568, 8.235, 5.42], [3.858, 2.732, 11.75], [8.727, 3.839, 7.049], [0.387, 10.029, 11.755], [7.221, 1.497, 9.439], [7.56, 3.459, 5.96], [9.241, 7.121, 10.685], [10.188, 4.301, 6.412], [8.806, 3.523, 10.773], [1.618, 2.688, 5.571], [0.97, 7.788, 8.773], [1.801, 6.382, 8.956], [9.34, 10.197, 11.235], [4.386, 8.223, 7.497], [0.102, 3.645, 12.666], [6.209, 0.022, 7.416], [9.616, 0.539, 9.802], [0.701, 8.116, 7.239], [10.209, 9.089, 5.22], [0.781, 4.236, 10.196], [4.023, 4.36, 11.406], [6.171, 10.5, 5.786], [0.667, 1.459, 7.676], [7.966, 6.198, 10.42], [5.496, 4.81, 11.915], [4.117, 7.223, 10.053], [5.818, 1.536, 5.325], [7.659, 10.104, 5.211], [1.819, 3.884, 7.927], [4.148, 8.184, 5.875], [5.887, 1.155, 8.526], [1.2, 8.951, 5.934], [4.926, 4.071, 5.772], [9.696, 1.158, 8.267], [5.078, 9.391, 5.285], [7.354, 9.354, 17.987], [3.49, 7.104, 11.584], [1.77, 10.483, 5.946], [5.759, 2.565, 7.735], [4.218, 5.682, 19.034], [4.255, 2.217, 23.11], [0.254, 9.221, 21.522], [6.822, 5.773, 17.937], [3.103, 5.577, 12.024], [5.723, 9.324, 19.321], [6.921, 7.467, 22.007], [1.5, 0.527, 19.872], [4.257, 5.716, 23.109], [3.112, 0.468, 23.532], [2.652, 9.459, 14.662], [5.554, 7.466, 23.48], [9.652, 8.934, 16.972], [0.257, 5.719, 21.522], [5.505, 9.22, 21.524], [8.178, 5.371, 13.428], [0.302, 3.967, 23.477], [8.031, 2.217, 21.718], [8.033, 5.718, 21.717], [4.125, 9.812, 16.429], [6.49, 7.396, 19.797], [4.192, 4.372, 16.784], [5.419, 2.531, 14.178], [3.0, 4.212, 18.46], [7.036, 4.566, 15.707], [6.644, 0.474, 19.979], [8.361, 3.968, 23.53], [0.084, 5.748, 19.389], [5.502, 2.219, 21.523], [3.113, 7.468, 23.531], [2.153, 9.593, 17.23], [1.346, 5.22, 17.578], [0.252, 2.216, 21.519], [9.506, 2.216, 23.106], [3.11, 3.968, 23.534], [7.875, 2.807, 13.602], [5.552, 3.966, 23.479], [9.509, 9.217, 23.11], [7.108, 2.326, 17.692], [9.506, 5.716, 23.107], [0.305, 0.469, 23.479], [8.129, 3.957, 17.385], [1.67, 3.968, 22.006], [2.783, 9.218, 21.72], [5.8, 2.102, 19.195], [5.505, 5.717, 21.522], [9.153, 7.095, 19.503], [1.418, 7.347, 19.77], [1.504, 4.064, 19.913], [8.363, 0.47, 23.534], [4.257, 9.218, 23.108], [6.92, 0.468, 22.008], [9.514, 3.969, 19.001], [1.977, 9.191, 19.175], [8.235, 7.552, 17.86], [7.872, 0.447, 15.268], [2.78, 2.218, 21.721], [2.784, 5.717, 21.72], [8.614, 0.182, 17.034], [5.553, 0.469, 23.481], [1.669, 0.467, 22.005], [5.557, 6.056, 16.224], [6.55, 4.048, 19.833], [8.032, 9.218, 21.726], [1.671, 7.468, 22.006], [3.977, 2.675, 19.073], [8.362, 7.465, 23.533], [0.304, 7.469, 23.478], [6.919, 3.968, 22.006], [7.41, 7.237, 15.775], [0.84, 9.134, 15.539], [0.323, 2.233, 19.37], [9.51, 1.153, 18.488], [3.838, 8.856, 19.25], [1.579, 1.857, 16.153], [9.577, 6.051, 17.218], [5.846, 5.702, 19.596], [2.966, 10.323, 11.641], [4.786, 5.162, 14.518], [9.486, 3.199, 16.131], [5.264, 10.143, 14.709], [6.918, 0.958, 13.655], [1.83, 3.265, 15.052], [9.979, 8.434, 14.195], [5.076, 0.265, 17.924], [6.419, 4.27, 13.622], [4.024, 9.633, 13.209], [1.542, 2.533, 17.765], [3.865, 3.275, 15.154], [9.52, 3.748, 14.261], [8.841, 6.923, 14.452], [3.314, 1.398, 15.954], [10.387, 5.528, 14.92], [4.815, 7.886, 16.599], [0.342, 0.678, 15.807], [8.317, 0.414, 12.241]]}, "run_times": ["melt and quench of 2 cells with the learned potential PET-MAD, 64 runs (168 atoms): 3,478 to 8,667 s each on 4 vCPUs (AMD EPYC).", "r²SCAN relaxation, 128 runs (168 atoms): 98 to 833 s each on 16 vCPUs (AMD EPYC, Intel Xeon).", "HSE06 single point, 4 runs (168 atoms): 520 to 907 s each on 16 vCPUs (AMD EPYC, Intel Xeon)."]}